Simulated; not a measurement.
{"formula": "MoNi2Pt9", "space_group": "P4/mmm", "property": "magnetic moments under pressure", "method": {"name": "r²SCAN, from cells of slightly less and more volume with the shape and atoms relaxed, at 0 K", "program": "dft", "known_error": "In our tests of r²SCAN on three strongly magnetic metals, the net moment's fall with pressure was within 12% of the measured one in two of them, but three times too small in YFe₂, and in 29 crystals whose d ln m/d ln V was 1 or more, another meta-GGA found no magnetic order in half, and typically differed by a factor of two in the rest."}, "notes": ["The values leave out spin–orbit coupling.", "The remaining notes are on the crystal's structure and ground state.", "r²SCAN can give a metal moments that are too large, or that the real one lacks, and can choose the wrong order."], "caution": "Some of these results are doubtful; see the notes after them.", "values": {"log_moment_slope_with_log_volume": 1.98, "hydrostatic_bulk_modulus_GPa": 247}, "structure": {"cell": {"a": 3.889, "c": 11.646}, "sites": [["Mo", "1a", 0, 0, 0], ["Ni", "2g", 0, 0, 0.3397], ["Pt", "1c", 0.5, 0.5, 0], ["Pt", "2e", 0, 0.5, 0.5], ["Pt", "2h", 0.5, 0.5, 0.3345], ["Pt", "4i", 0, 0.5, 0.1672]], "relaxed_in": "r²SCAN", "starting_structure": "a calculated one from the Alexandria database"}, "ground_state": {"method": "r²SCAN", "program": "dft", "energy_above_hull_meV_per_atom": 30, "magnetic_order": "ferromagnetic", "kind_of_order_is_decided_in_this_method": false}, "notes_on_the_results": {"notes": ["With 2% less and more volume (steps of 0.02 in ln V), and the shape and atoms relaxed, in the same magnetic order, the pressure changes by +5.20 and −4.67 GPa, which is a bulk modulus of 247 GPa. Each 1% of volume changes a by 0.32% and c by 0.36%.", "The integral of the spin density's size, which is 0.39 μB per atom, changes by −3.67% when squeezed and by +4.23% when stretched, so d ln m/d ln V is 1.98. The net moment changes by −0.160 and +0.186 μB per formula unit.", "Its elastic constants didn't settle whether the structure is mechanically stable, and these results are for it with its symmetry kept.", "The remaining notes are on the crystal's structure and ground state.", "A distortion to a lower symmetry shifts atoms by up to 0.03 Å, which is averaged out in the structure that is given."]}, "run_times": {"this_property": ["r²SCAN relaxation in a fixed cell, 8 runs (48 atoms, 126 k-points, spin-polarised): from 3.1 min (2 steps) to 21 min (4 steps) on 16 vCPUs, summing to 83 min."]}}